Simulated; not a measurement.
{"formula": "Ge2S3", "space_group": "Pnma", "property": "point defect", "of": {"defect": "N on S's site", "site": ["S", "4c", 0.2664, 0.25, 0.709]}, "method": {"name": "r²SCAN+rVV10 supercell at one k-point, searched from several starting structures in PBEsol, corrected for its size, and set against HSE06's band edges", "program": "VASP 6.6.1, with our DFT code for the band edges and the permittivity, and pydefect 0.10.1 for the correction", "known_error": "Twenty-four acceptors' levels were 0.26 eV from measured ones on average, and mostly too deep; formation energies were 0.5 eV off for Schottky and Frenkel pairs, nearly all in halides, and a like calculation of neutral oxygen vacancies was 0.8 eV off."}, "notes": ["Only the nearest neighbours are listed, so longer bonds may be left out."], "caution": "Some of these results are doubtful; see the notes after them.", "structure": {"cell": {"a": 8.741, "b": 3.472, "c": 13.639}, "sites": [["Ge", "4c", 0.0546, 0.25, 0.1631], ["Ge", "4c", 0.1523, 0.25, 0.5518], ["S", "4c", 0.025, 0.25, 0.3962], ["S", "4c", 0.1759, 0.25, -0.0011], ["S", "4c", 0.2664, 0.25, 0.709]], "relaxed_in": "r²SCAN+rVV10", "starting_structure": "a guess, made by putting other elements into another crystal's structure, and relaxing or resizing it with learned potentials"}, "values": {"host_band_gap_eV": 0.99, "stable_charges": [1, -1], "further_charges_may_be_stable": true, "transition_levels": [{"charges": "+1/-1", "above_valence_band_eV": 0.12, "below_conduction_band_eV": 0.87}], "formation_energy_with_fermi_level_at_valence_band_top_eV": {"+1": 2.47, "-1": 2.72}, "formation_energy_with_fermi_level_in_mid_gap_eV": 2.22, "growth_for_these_energies": {"favours_the_defect": "most", "chemical_potentials_from_elements_at_0_K_eV": {"N": -1.03, "S": -0.6}, "in_equilibrium_with": ["the phases into which the crystal would decompose, in its place", "elemental Ge", "N₂ gas at 1000 K and 1 bar", "solid GeS₂ from the Materials Project"]}}, "ground_state": {"method": "r²SCAN+rVV10", "program": "our DFT code", "energy_above_hull_meV_per_atom": 83, "magnetic_order": "none"}, "notes_on_the_results": {"notes": ["Charges from +1 to −1 were calculated, in a supercell of 80 atoms whose images lie 11.2 Å apart. There, at one mean-value k-point, away from Γ, VASP relaxed twelve defect structures with PBEsol, and then, with r²SCAN+rVV10, the best at each charge that the defect held. A relaxation stops, often at its first step in the second functional, once it is predicted to gain under 4 meV more in the first or 8 meV in the second, and that gain is counted. One that runs out of steps may have up to 50 meV left. The size correction (after Kumagai and Oba) uses a static permittivity of 13 to 21 by axis. Of three sites it is on the one that is lowest at a charge of −1, by 0.03 and 0.15 eV in PBEsol. Its other charges were started only there, and on another site its levels may differ.", "Aligned by the mean electrostatic potential, HSE06's valence-band top lies 0.24 eV below r²SCAN+rVV10's, and its conduction-band bottom 0.23 eV above r²SCAN+rVV10's, whose gap is 0.52 eV with the supercell's settings. Unless it is said below, a deep level stays put while those edges move, so its depth changes by that edge's shift.", "The level (+1/−1) takes more than one electron at once, but there the charge 0 lies 0.09 eV higher by a hydrogen-like estimate, so near that a negative U isn't shown.", "At a charge of −1, it has 3 Ge at 1.90 to 1.93 Å, where S had 3 Ge at 2.37 to 2.42 Å, and lies 0.8 Å off the site. At a charge of +1, it has 1 S at 1.66 Å and 2 Ge at 1.92 to 2.06 Å, where S had 3 Ge at 2.37 to 2.42 Å (of which 1 Ge is now 3.96 Å away), and lies 1.8 Å off the site, and one Ge atom has moved 1.2 Å towards the defect's site.", "These energies put the crystal 83 meV per atom above its competing phases of other formulas, so it is taken as level with them, which narrows the chemical potentials' range or fixes them.", "N₂ is taken as no richer than at 1000 K and 1 bar, and all else is at 0 K. No growth is in equilibrium with so unstable a crystal. Its own atoms' chemical potentials are on average 0.08 eV higher than those that are used, and one element's may be many times that, which would shift the formation energies, but not the levels.", "The remaining notes are on the crystal's structure and ground state.", "At its size, the gap in r²SCAN+rVV10 is typically 20 to 40% too narrow, by our tests, and can be under half the real one."]}, "run_times": {"this_property": ["Our DFT code, r²SCAN single point, 2 runs (20 atoms): 10 s (20 k-points) and 21 s (96 k-points) on 4 vCPUs.", "Our DFT code, r²SCAN single point with band energies, 2 runs (20 atoms, 60 k-points): 8 s (bands at 26 k-points) and 14 s (bands at 85 k-points) on 16 vCPUs (AMD EPYC).", "Our DFT code, r²SCAN single point with band energies (20 atoms, 60 k-points, bands at 7 k-points): 15 s on 4 vCPUs (AMD EPYC).", "Our DFT code, HSE06 single point with band energies (20 atoms, 32 k-points, bands at 5 k-points): 3.5 min on 32 vCPUs (AMD EPYC).", "Our DFT code, r²SCAN single point with band energies (20 atoms, 72 k-points, bands at 4 k-points): 23 s on 4 vCPUs (Intel Xeon).", "Our DFT code, r²SCAN DFPT Γ-point phonons, permittivity and Born charges with their ground state (20 atoms, 96 k-points, further k-points of its own for the field's response): 1.8 min on 16 vCPUs (AMD EPYC).", "pydefect, finite-size charge corrections, 11 runs: 2 to 3 s each on 4 vCPUs, summing to 24 s.", "Its runs, timed or not, include those on the perfect crystal, and any on an element, but not those behind its hull of competing phases."]}}